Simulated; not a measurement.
{"formula": "RbMgTiF6", "space_group": "Imma", "property": "Bader charges", "method": {"name": "r²SCAN+U (U = 1.4 eV on Ti), with Bader's analysis of the density", "program": "our DFT code", "known_error": "In our tests on over 100 crystals, our DFT code's and VASP's mean charges of an element differed by 0.01 e in the median, and by about 0.3 e at most, in perchlorates, where our DFT code's match a calculation with all the electrons."}, "notes": ["Sites are numbered by element in the order of the structure's list, and are given only where an element's atoms differ by 0.05 e or more.", "A Bader charge is not an oxidation state: in a salt it's usually smaller, and in an alloy it also counts how the atoms share the space.", "Our own script averages the atoms' charges, and gives any maximum of the density on a bond between two like atoms of a non-metal or metalloid to those atoms.", "The remaining notes are on the crystal's structure and ground state.", "In our tests on five chlorides and bromides, the gap in r²SCAN with a U was up to 1.5 eV too narrow. We have tested no fluoride, whose gap may be several eV too narrow.", "r²SCAN+U can choose the wrong magnetic order, or give one to a crystal that really has none.", "A U can give moments to a compound with one d electron that really has none, as it does the metal SrVO₃, and VO₂, whose ions really pair."], "caution": "The crystal's structure or ground state is in some doubt; see the notes after the results.", "values": {"mean_charges_e": {"Rb": 0.94, "Mg": 1.79, "Ti": 2.21, "F": -0.82}, "charges_of_unlike_sites_e": {"F1": -0.89, "F2": -0.79, "F3": -0.82}, "mean_basin_volumes_Å3": {"Rb": 30.2, "Mg": 4.4, "Ti": 8.0, "F": 15.7}}, "structure": {"cell": {"a": 7.286, "b": 7.382, "c": 10.301}, "sites": [["Rb", "4e", 0, 0.25, 0.5968], ["Mg", "4c", 0.25, 0.25, 0.25], ["Ti", "4a", 0, 0, 0], ["F", "4e", 0, 0.25, 0.3123], ["F", "4e", 0, 0.25, 0.9204], ["F", "16j", 0.1994, 0.0571, 0.1198]], "relaxed_in": "r²SCAN+U (U = 1.4 eV on Ti)", "starting_structure": "a calculated one from the Alexandria database"}, "ground_state": {"method": "r²SCAN+U", "program": "our DFT code", "energy_above_hull_meV_per_atom": 13, "magnetic_order": "ferromagnetic", "kind_of_order_is_decided_in_this_method": false}, "notes_on_the_results": {"notes": ["The remaining notes are on the crystal's structure and ground state.", "The magnetic order is undecided, since the lowest states are too close to rank with confidence."]}, "run_times": {"this_property": ["Our DFT code, r²SCAN+U single point with Bader charges (18 atoms, 144 k-points, spin-polarised): 20 s on 16 vCPUs (Intel Xeon)."]}}